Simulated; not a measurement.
{"formula": "CdZnTe2", "space_group": "Cm", "property": "point defect", "of": {"defect": "Te on Cd's site", "site": ["Cd", "2a", 0, 0, 0]}, "method": {"name": "r²SCAN+rVV10 supercell at one k-point, searched from several starting structures in PBEsol, corrected for its size, and set against HSE06's band edges", "program": "VASP 6.6.1, with our DFT code for the band edges and the permittivity, and pydefect 0.10.1 for the correction"}, "notes": ["Charges from +4 to −2 were calculated, in a supercell of 48 atoms whose images lie 10.6 Å apart. There, at one mean-value k-point, away from Γ, VASP relaxed 26 defect structures with PBEsol, and then, with r²SCAN+rVV10, the best at each charge that the defect held. A relaxation stops, often at its first step in the second functional, once it is predicted to gain under 4 meV more in the first or 8 meV in the second, and that gain is counted. One that runs out of steps may have up to 50 meV left. The size correction (after Kumagai and Oba) uses a static permittivity of 10.0 to 10.6 by axis. Of two sites it is on the one that is lowest at a charge of +4, by 0.10 eV in PBEsol. Its other charges were started only there, and on another site its levels may differ.", "The remaining notes are on the crystal's structure and ground state.", "The gap in r²SCAN+rVV10 is typically 20 to 30% too narrow, by our tests.", "With spin–orbit coupling a gap in r²SCAN+rVV10 is usually too narrow, so it needn't be nearer the real one than the gap without."], "caution": "Some of these results are doubtful; see the notes after them.", "structure": {"cell": {"a": 16.469, "b": 4.433, "c": 7.714, "beta": 117.39}, "sites": [["Cd", "2a", 0, 0, 0], ["Cd", "2a", 0.2414, 0, 0.9093], ["Zn", "2a", 0.4921, 0, 0.4873], ["Zn", "2a", 0.7496, 0, 0.4172], ["Te", "2a", 0.0501, 0, 0.6985], ["Te", "2a", 0.3097, 0, 0.3185], ["Te", "2a", 0.5676, 0, 0.248], ["Te", "2a", 0.8088, 0, 0.7966]], "relaxed_in": "r²SCAN+rVV10", "starting_structure": "a calculated one from the Alexandria database"}, "values": {"host_band_gap_eV": 1.84, "stable_charges": [2, 1, 0, -2], "further_charges_may_be_stable": true, "transition_levels": [{"charges": "+2/+1", "above_valence_band_eV": 0.07, "below_conduction_band_eV": 1.77}, {"charges": "+1/0", "above_valence_band_eV": 0.34, "below_conduction_band_eV": 1.5}, {"charges": "0/-2", "above_valence_band_eV": 1.27, "below_conduction_band_eV": 0.57}], "formation_energy_with_fermi_level_at_valence_band_top_eV": {"+2": 0.94, "+1": 1.01, "0": 1.34, "-1": 2.67, "-2": 3.88}, "formation_energy_with_fermi_level_in_mid_gap_eV": 1.34, "growth_for_these_energies": {"favours_the_defect": "most", "chemical_potentials_from_elements_at_0_K_eV": {"Te": 0.0, "Cd": -1.03}, "in_equilibrium_with": ["the phases into which the crystal would decompose, in its place", "elemental Te", "solid CdTe from the Materials Project"]}, "opposite_growth": {"chemical_potentials_from_elements_at_0_K_eV": {"Te": -1.03, "Cd": 0.0}, "in_equilibrium_with": ["the phases into which the crystal would decompose, in its place", "elemental Cd", "solid CdTe from the Materials Project"], "adds_to_formation_energy_eV": 2.07}, "unpaired_electrons": {"+2": 0, "+1": 1, "0": 0, "-2": 0}, "capture_of_a_carrier": {"charge_before": -2, "captures": "hole", "zero_phonon_line_eV": 1.22, "relaxation_energy_eV": 0.28, "mean_phonon_energy_meV": 12, "huang_rhys_factor": null, "classical_barrier_to_nonradiative_capture_eV": 0.8, "emission_peak_if_radiative_eV": 0.94, "emission_width_at_300_K_eV": 0.28}}, "ground_state": {"method": "r²SCAN+rVV10", "program": "our DFT code", "energy_above_hull_meV_per_atom": 19, "magnetic_order": "none"}, "notes_on_the_results": {"notes": ["Aligned by the mean electrostatic potential, HSE06's valence-band top lies 0.23 eV below r²SCAN+rVV10's, and its conduction-band bottom 0.21 eV above r²SCAN+rVV10's, whose gap is 1.40 eV with the supercell's settings. These values leave out spin–orbit coupling, which narrows the ground state's gap by 0.25 eV. Unless it is said below, a deep level stays put while those edges move, so its depth changes by that edge's shift.", "The level (0/−2) takes more than one electron at once, but there the charge −1 lies 0.05 eV higher, so near that a negative U isn't shown.", "At a charge of +2, it has 4 Te at 2.88 to 3.00 Å, where Cd had 4 Te at 2.80 Å. At a charge of +1, with one unpaired electron and 82% of the atoms' spin on two Te, it has 4 Te at 2.89 to 3.34 Å, where Cd had 4 Te at 2.80 Å, and lies 0.6 Å off the site. At a charge of 0, it has 3 Te at 2.87 to 2.93 Å, where Cd had 4 Te at 2.80 Å (of which 1 Te is now 3.64 Å away), and lies 1.0 Å off the site. At a charge of −2, it has 1 Zn at 2.63 Å and 2 Te at 2.86 to 3.00 Å, where Cd had 4 Te at 2.80 Å (of which 2 Te are now 3.85 to 3.93 Å away), and lies 1.8 Å off the site, and one Te atom has moved 1.5 Å away from the defect's site.", "These energies put the crystal 19 meV per atom above its competing phases of other formulas, which is within the functional's error, so it is taken as level with them, which narrows the chemical potentials' range or fixes them.", "At a charge of −2 the defect can capture a hole from the valence-band top, which frees 1.22 eV. The atoms then move, by 19.5 amu^½ Å in mass-weighted distance, and give 0.28 eV to phonons, so the emission peaks at 0.94 eV. Of that relaxation, 0.05 eV is the correction for the cell's size, mostly for the ions' polarisation beyond it. The motion and its forces are only those within the cell. By the forces that set off that motion, the phonons' mean energy is 12 meV, and so the Huang–Rhys factor is 24. That makes the band 0.13 eV wide at half its height in the cold, and 0.28 eV at 300 K. The two states' parabolas cross 0.80 eV up, which is the classical barrier to capture without light. Any error in HSE06's gap passes into these energies. This capture is at the level (−1/−2), 1.22 eV above the valence-band top and 0.62 eV below the conduction-band bottom. That isn't among the levels above, since the state at a charge of −1 misses being stable by 0.05 eV where it comes nearest. In that state, with one unpaired electron and 59% of the atoms' spin on one Te, it has 3 Te at 2.88 to 3.32 Å, where Cd had 4 Te at 2.80 Å (of which 1 Te is now 3.73 Å away), and lies 1.3 Å off the site. Stiff modes rule the phonons' mean energy, and far softer ones the atoms' motion, so that Huang–Rhys factor can't be trusted. In our tests in GaN, this method's emission peaks were 0.15 to 0.9 eV too low.", "That near the valence-band top, and at so high a charge, (+2/+1) may not lie in the gap at all, given the error of the correction for the cell's size.", "The level (+2/+1) lies inside r²SCAN's own valence band, and would leave the gap if it moved with that edge to HSE06's. Only the nearest neighbours are listed, so longer bonds may be left out.", "The remaining notes are on the crystal's structure and ground state.", "Another structure of this formula, one from the Materials Project in space group I-42d, lies 15 meV per atom below the crystal."], "on_the_method": {"known_error": "This sort of defect wasn't checked systematically, but donors' levels deeper than 0.1 eV were 0.4 eV from measured ones on average, and anion vacancies' 0.6 eV; formation energies were 0.5 eV off for Schottky and Frenkel pairs, nearly all in halides, and a like calculation of neutral oxygen vacancies was 0.8 eV off."}}, "run_times": {"this_property": ["Our DFT code, r²SCAN single point, 2 runs (8 atoms): 11 s (45 k-points) and 26 s (160 k-points) on 4 vCPUs (AMD EPYC).", "Our DFT code, r²SCAN single point with band energies, 2 runs (8 atoms, 45 k-points): 12 s (bands at 5 k-points) and 32 s (bands at 92 k-points) on 4 vCPUs (AMD EPYC).", "Our DFT code, HSE06 single point (8 atoms, 72 k-points): 2.5 min on 16 vCPUs (AMD EPYC).", "Our DFT code, r²SCAN single point with band energies (8 atoms, 80 k-points, bands at 4 k-points): 19 s on 4 vCPUs (AMD EPYC).", "Our DFT code, r²SCAN DFPT Γ-point phonons, permittivity and Born charges with their ground state (8 atoms, 96 k-points, 450-point k-mesh for the density and further k-points of its own for the field's response): 2.1 min on 16 vCPUs (AMD EPYC).", "pydefect, finite-size charge corrections, 27 runs: 2 to 3 s each on 4 vCPUs (AMD EPYC), summing to 65 s.", "Its runs, timed or not, include those on the perfect crystal, and any on an element, but not those behind its hull of competing phases."]}}